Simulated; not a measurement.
{"formula": "SrAu2Al", "space_group": "Pnma", "property": "optical response and colour of a metal", "method": {"name": "r²SCAN", "program": "dft", "known_error": "In our tests on 21 metals, its reflectance near 633 nm missed the measured one by 4 percentage points in the median, but by 19 to 28 in copper, TiN and AuAl₂, and in an earlier test by 38 in VN."}, "notes": ["The spectrum is that of independent particles, without local fields or spin–orbit coupling. The free electrons' damping isn't calculated, but taken as 0.1 eV. The transitions between bands are smeared by 0.1 eV, and their lifetimes, which would smooth peaks and dips, are left out.", "A reflectance is a flat surface's at normal incidence, and the colour is that of its mirror reflection in daylight. They and ε are means over polarisations. The film is free-standing and has that mean ε, and the sunlight is AM1.5G. The sphere is far smaller than the wavelength, and a value for a range is a mean over photon energy.", "r²SCAN puts the filled d bands of Au too high, so any transitions from them begin too low, in a true metal by some tenths of an eV.", "The lowest plasmon is taken as the first energy at which ε₁ rises through zero with an ε₂ under 2, or under 5 if that zero is sharp. The strongest peak of energy loss can lie far higher. Over 8 eV ε₁ often grazes zero, so the plasmon can be many eV wide, and another zero could have counted. Its energy hasn't been tested against measurement."], "caution": "The crystal's structure or ground state is in some doubt; see the notes after the results.", "values": {"unscreened_plasma_energy_of_free_electrons_eV": 3.64, "least_unscreened_plasma_energy_over_polarisations_eV": 3.18, "polarisation_of_plasmon_and_onset": "along b", "lowest_plasmon_eV": 8.99, "interband_onset_eV": null, "reflectance_percent": {"450 nm": 59, "550 nm": 62, "633 nm": 63, "650 nm": 63}, "permittivity_at_633_nm": {"ε1": -7.9, "ε2": 15}, "interband_ε2": {"0.5 eV": 80, "0.75 eV": 55, "1 eV": 39, "1.25 eV": 31, "1.5 eV": 20, "2 eV": 15, "3 eV": 6.0, "5 eV": 4.4}, "plasmonic_quality_−ε1/ε2_at_633_nm": 0.51, "colour_CIELAB": {"L*": 83, "a*": 0, "b*": 3, "C*": 3}, "sunlight_absorbed_by_an_opaque_piece_percent": 35, "daylight_through_a_10_nm_film_percent": 31, "width_of_hyperbolic_range_eV": 0.0, "absorption_of_a_small_sphere_in_water_um2_per_um3": {"400 to 700 nm": 26, "700 to 1350 nm": 5.3}, "mean_interband_ε2_from_800_to_2500_nm": 43}, "structure": {"cell": {"a": 7.587, "b": 4.506, "c": 10.782}, "sites": [["Sr", "4c", 0.1497, 0.25, 0.1332], ["Au", "4c", 0.1457, 0.25, 0.8029], ["Au", "4c", 0.2016, 0.25, 0.4306], ["Al", "4c", 0.4696, 0.25, 0.8972]], "relaxed_in": "r²SCAN", "starting_structure": "a guess, made by putting other elements into another crystal's structure, and relaxing or resizing it with learned potentials"}, "ground_state": {"method": "r²SCAN", "program": "dft", "energy_above_hull_meV_per_atom": 0, "magnetic_order": "none"}, "notes_on_the_results": {"notes": ["The free electrons' plasma energy is 3.64 eV (3.4 along a, 4.3 along b and 3.2 along c). The plasmon is given for light polarised along b, where the crystal conducts best. That polarisation's ε₁ first rises through zero at 5.41 eV, but with an ε₂ of 3.8 that is too damped to count as a plasmon. With such a loss a zero counts only if its width is under a fifth of its energy, and this one's width is more than that energy. The lowest zero that is sharp, or has little loss, is the plasmon at 8.99 eV.", "For light polarised along b, the ε₂ of the transitions between bands is already over 1 at 0.3 eV, the lowest energy that is looked at, so no onset is given. A clear window, in which it stays under 1 just above the plasmon, is looked for only where the plasmon lies under 5 eV.", "At 633 nm, by axis, ε is −6.1 + 16i along a, −13 + 12i along b and −4.4 + 18i along c. Depending on the polarisation, it reflects 59% along a, 72% along b and 57% along c, a contrast of 15 points.", "Between 0.5 and 5 eV, a small sphere of it in water absorbs with its most prominent peak at 3.34 eV, where its cross-section for each volume is 73 μm² per μm³ and ε is −3.5 + 3.9i for the polarisation that absorbs most. The sphere's plasmon needs ε₁ near −3.5 and a small ε₂.", "From 5.42 eV to 6.05 eV, ε₁ is negative for one polarisation and positive for another, and that is the widest of several such stretches. But to count as hyperbolic it has to be larger in size than ε₂ in both, and no such range is 0.05 eV wide. Within that stretch it comes nearest at 5.64 eV, where ε is −0.42 + 4.4i along a, 0.31 + 3.9i along b and −0.17 + 4.4i along c.", "The remaining notes are on the crystal's structure and ground state.", "Learned potentials relaxed some other structures of this formula and put them higher, and DFT didn't calculate them, so one may still be lower."]}, "run_times": {"this_property": ["r²SCAN single point with independent-particle optics (16 atoms, 168 k-points, 84-point k-mesh for the optics, 228 bands, k·p interpolation between the k-points): 66 s on 16 vCPUs (AMD EPYC)."]}}